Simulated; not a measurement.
{"formula": "Nd2B6O10(OH)4·H2O", "space_group": "C2/c", "property": "orbital make-up of the electronic states", "method": {"name": "r²SCAN+rVV10, with Löwdin's projections of the states", "program": "our DFT code", "known_error": "In our tests on 61 crystals, our DFT code and VASP agreed within 0.05 eV on a centre and 1 point on a share nine times in ten, but another choice of orbitals often changes a share by 10 to 60% of itself, and typically moves a centre by 0.1 eV, or by 0.3 for an early metal's d and 0.7 for a metal's p."}, "notes": ["Our DFT code projects the states on free atoms' orbitals, made orthogonal by Löwdin's method, and our own script averages over energy, so counts and shares are approximate.", "A shell's centre is the mean energy of the middle 80% of its filled states, over all its element's atoms, and its marks are the means around their 10% and 90% points. Its count includes its share of the bonds, so a formally empty shell has one too.", "What a shell has below the lowest energy that is counted, as in the 2s bands of N, O and F, is left out, so its count can be short.", "Energies are from the valence-band top, and states are counted down to −12 eV. A shell may have gaps between its marks, so its centre is a mean and needn't be a level. Weight in a distant band can pull a mark far out, and the centre too.", "The shares of the highest filled and the lowest empty state are means over any states that are degenerate with them. Those within 0.3 eV can differ, since a flatter band nearby can outweigh that state.", "The rest of the states lies in shells that aren't named, such as most elements' outer s, or in no orbital, as between the atoms. Most metals' empty p shells aren't projected on, so their neighbours' counts and shares take in part of that weight.", "The d shell of Nd is wide enough to take in part of the neighbours' states, so its weight in the filled states can be too high.", "The remaining notes are on the crystal's structure and ground state.", "Nd is calculated as trivalent, with its 4f electrons held in the core, so their moment and levels are left out. Its PAW file is pslibrary's, regenerated with an added f projector that was set by agreement with VASP.", "The gap in r²SCAN+rVV10 is usually too narrow, but the 4f levels that are left out, above all Pr's and Tb's, can really lie inside a wide gap, and make the real one narrower still."], "values": {"filled_shells": {"Nd 5d": {"electrons_per_atom": 1.1, "centre_eV": -2.46, "lower_mark_eV": -5.7, "upper_mark_eV": -0.7}, "H 1s": {"electrons_per_atom": 0.4, "centre_eV": -6.27, "lower_mark_eV": -8.0, "upper_mark_eV": -3.7}, "B 2p": {"electrons_per_atom": 1.1, "centre_eV": -5.04, "lower_mark_eV": -7.3, "upper_mark_eV": -2.4}, "O 2p": {"electrons_per_atom": 4.9, "centre_eV": -2.85, "lower_mark_eV": -7.0, "upper_mark_eV": -0.5}}, "shares_within_0.3_eV_of_the_valence_band_top_percent": {"O 2p": 96, "Nd 5d": 2, "the rest": 2}, "shares_within_0.3_eV_of_the_conduction_band_bottom_percent": {"Nd 5d": 87, "O 2p": 7, "B 2p": 2, "the rest": 4}, "shares_of_the_highest_filled_state_percent": {"O 2p": 97, "Nd 5d": 1, "the rest": 2}, "shares_of_the_lowest_empty_state_percent": {"Nd 5d": 88, "O 2p": 7, "B 2p": 2, "the rest": 4}}, "structure": {"cell": {"a": 21.616, "b": 4.358, "c": 12.106, "beta": 108.42}, "sites": [["Nd", "8f", 0.2022, 0.0609, 0.3327], ["H", "8f", 0.0145, 0.3388, 0.9305], ["H", "8f", 0.0059, 0.0823, 0.1908], ["H", "8f", 0.0742, 0.3881, 0.3016], ["B", "8f", 0.0779, 0.2469, 0.5816], ["B", "8f", 0.1372, 0.4791, 0.9618], ["B", "8f", 0.1817, 0.0286, 0.5753], ["O", "4e", 0, 0.2246, 0.25], ["O", "8f", 0.0228, 0.2067, 0.6115], ["O", "8f", 0.0804, 0.4611, 0.5007], ["O", "8f", 0.1208, 0.4447, 0.3361], ["O", "8f", 0.131, 0.0647, 0.6355], ["O", "8f", 0.1574, 0.1628, 0.9727], ["O", "8f", 0.193, 0.3318, 0.5287], ["O", "8f", 0.2418, 0.0657, 0.1619]], "relaxed_in": "r²SCAN+rVV10", "starting_structure": "a measured one from the Crystallography Open Database"}, "ground_state": {"method": "r²SCAN+rVV10", "program": "our DFT code", "energy_above_hull_meV_per_atom": 0, "magnetic_order_without_4f_moments": "none"}, "run_times": {"this_property": ["Our DFT code, r²SCAN+rVV10 single point with density of states (58 atoms, 108 k-points, 845-point k-mesh for the density of states): 4.4 min on 16 vCPUs (AMD EPYC)."]}}